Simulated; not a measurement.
{"formula": "V5WRu6", "space_group": "P2/m", "property": "Bader charges", "method": {"name": "r²SCAN, with Bader's analysis of the density", "program": "our DFT code", "known_error": "In our tests on over 100 crystals, our DFT code's and VASP's mean charges of an element differed by 0.01 e in the median, and by about 0.3 e at most, in perchlorates, where our DFT code's match a calculation with all the electrons."}, "notes": ["Sites are numbered by element in the order of the structure's list, and are given only where an element's atoms differ by 0.05 e or more.", "A Bader charge is not an oxidation state: in a salt it's usually smaller, and in an alloy it also counts how the atoms share the space.", "Our own script averages the atoms' charges, and gives any maximum of the density on a bond between two like atoms of a non-metal or metalloid to those atoms.", "Electrons between the atoms, as in an electride, count as an atom's unless the density has a maximum there.", "The values leave out spin–orbit coupling.", "The remaining notes are on the crystal's structure and ground state.", "r²SCAN can give a metal moments that are too large, or that the real one lacks, and can choose the wrong order."], "structure": {"cell": {"a": 4.396, "b": 5.819, "c": 6.554, "beta": 102.17}, "sites": [["V", "1a", 0, 0, 0], ["V", "2m", 0.301, 0, 0.6758], ["V", "2n", 0.2942, 0.5, 0.6806], ["W", "1b", 0, 0.5, 0], ["Ru", "2j", 0.5, 0.2445, 0], ["Ru", "4o", 0.2114, 0.248, 0.3508]], "relaxed_in": "r²SCAN", "starting_structure": "a calculated one from the Alexandria database"}, "values": {"mean_charges_e": {"V": 1.1, "W": 0.44, "Ru": -0.99}, "charges_of_unlike_sites_e": {"V1": 1.05, "V2": 1.11, "V3": 1.12}, "mean_basin_volumes_Å3": {"V": 9.4, "W": 14.7, "Ru": 17.1}}, "ground_state": {"method": "r²SCAN", "program": "our DFT code", "energy_above_hull_meV_per_atom": 80, "magnetic_order": "antiferromagnetic"}, "run_times": {"this_property": ["Our DFT code, r²SCAN single point with Bader charges (24 atoms, 264 k-points, spin-polarised): 1.9 min on 16 vCPUs (AMD EPYC)."]}}